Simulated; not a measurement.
{"defect": "a vacancy of O", "place": "6.1 Å into the amorphous La₂O₃ from interface 1, amorphous La₂O₃ under amorphous SiO₂", "stack": "amorphous La₂O₃ on amorphous SiO₂", "series": ["the O vacancy in a stack of amorphous La₂O₃ on amorphous SiO₂, by its depth at interface 1, amorphous La₂O₃ under amorphous SiO₂"], "model": "The clean cell has 195 atoms and is 11.0 × 11.0 Å in the plane. It repeats 13 Å of amorphous La₂O₃ and 13 Å of amorphous SiO₂, with no vacuum. The periodic stack has 13 Å of amorphous La₂O₃ and 13 Å of amorphous SiO₂, with two abrupt interfaces and no hydrogen. Both glasses were melted and quenched together, with walls to keep their cations from mixing, on the learned potential NEP89, and then annealed on the learned potential PET-MAD, while a restraint kept the layers from polarising along the normal. This one was chosen from 8 that r²SCAN relaxed, by their energies, gaps, built-in fields and odd coordinations. r²SCAN aged it by keeping whichever of 280 local disturbances lowered it, and relaxed its atoms and its period at a fixed area. It is one model of many possible local structures.", "method": "Plane-wave PAW DFT in our DFT code, with waves that fade out about a cutoff of 510 eV and end at 561, the one k-point (¼, ¼, ¼) and 0.01 eV of Gaussian smearing. The meta-GGA r²SCAN and the screened hybrid HSE06 each relaxed all the atoms, at a fixed lattice. The learned potential PET-MAD, which knows no charge, relaxed 40 starts near this site and proposed 15 forms. Rough neutral single points, and then the relaxed states' orbitals, suggested which charges could be stable with the Fermi level between about -0.2 and 5.0 eV on HSE06's scale below. No charge past ±4 was tried, nor past ±2 in a cell that differs from the clean one only by an O atom or an added H. r²SCAN relaxed the likeliest forms, and some that were built by rule, with the charge +2, +1, 0, −1 or −2. In each charge that it held, it also relaxed any new form among the lowest two that another learned potential found from those forms and 32 or more distortions. That search had two rounds, whose starts and forms are counted together, repeats included. The second had more and other distortions, and handed up to twice as many forms to r²SCAN. HSE06 relaxed the lowest of them and further starts, with the charge +2, +1, 0, −1 or −2. Each charge's lowest state was then solved again, in every functional, with a free spin and a search for lower electronic states. A charge counts only if it stays at the defect. Its periodic images are removed by this study's own solution of Komsa and Pasquarello's model, with a Gaussian charge and a fitted dipole between layers of calculated permittivity, lined up at the far atoms. As a check, HSE06 relaxed each state again in a cell of twice the area, without that search. A layer's band edges are calculated apart, in the same functional on a k-mesh, and lined up by the potential at its inner atoms. They are the bulk material's, and lack a thin layer's confinement, though a monolayer's are those of the lone sheet. A crystal's have r²SCAN's shift from spin–orbit coupling, which nothing else has, and a glass's lie in the tails of its bands. No energy has vibrations or temperature.", "known_errors": "Against 10 measured levels of dangling bonds at Si and SiC under SiO₂, HSE06 was 0.58 eV off on average (28% of the gap). That failed our check, as it did no better between like cases than predicting no change. On Si its +1/0 levels were on average 0.31 eV too low (28%), and its 0/−1 levels 0.13 eV too high (12%). On SiC those of a C adatom over a second-layer C, which may not be the measured centre, were 2.01 eV too high (62%). Against 46 measured levels of main-group defects in bulk crystals, placed in the middle of such stacks' channels, HSE06 gave a value for 43, and was 0.13 eV off on average (7% of the gap). That missed our marks, but beat predicting no change between like cases. Against 24 measured levels of transition metals placed likewise, HSE06 was 0.18 eV off on average (13% of the gap). That passed our check. Against 9 measured levels in insulators, which are less surely assigned, HSE06 gave a value for 7, and was 0.54 eV off on average (8% of the insulator's calculated gap), mostly too low. That missed our marks, but beat predicting no change between like cases. Against 36 measured valence offsets at insulators, HSE06 was 0.73 eV off on average (36% of their size), mostly too low. That missed our marks, but beat predicting no change between like cases. HSE06's isotropic hyperfine couplings were a median of 22% from 9 measured ones. That missed our marks, but beat predicting no change between like cases. A 4×4 k-mesh moved r²SCAN's formation energies of seven defects by up to 0.03 eV (about 1%) in a stack on Si that is 12 Å wide, and a Si vacancy's by 0.18 eV (about 5%) in one of 11 Å. The search for forms had one round unless the method says two, and it can miss a lower one, above all in a glass. After one round, a harder search put some charge over 0.1 eV lower in r²SCAN in 18 of 70 random defects, by 0.55 eV on average (19% of those formation energies) and up to 1.3. After two, a third round did so in 8 of 50 others, by 0.47 eV on average (23% of those formation energies) and up to 1.0. A state with fewer than two unpaired electrons had our DFT code's light search for lower electronic states, and its standard one lowered none of 180 such states. In 139 defects, VASP's r²SCAN levels on the same structures differed by 0.02 eV on average (0.8% of the first layer's HSE06 gap).", "notes": ["In r²SCAN the search found a lower electronic state for charge 0, whose energy is given without a relaxation of its own.", "In r²SCAN charge +2 lies 0.28 eV lower, by its relaxation alone, once the defect has moved to a site nearby, which isn't counted here.", "In HSE06 these atoms have left their sites in the clean stack, by up to 1.6 Å: in charge 0 and −1, O134. The energies and levels of such a charge include that rearrangement.", "In HSE06's charge +1 the stack has rebonded well beyond the defect, and an atom over 5 Å away has moved by over 1 Å. Its energy and levels include that rearrangement.", "In HSE06's charge +1 the atoms that have moved or rebonded reach nearly or right across the cell, so that form may need its own periodic images. A cell of twice the area gave no check of it.", "No vacancy was annealed. An ionic glass can close up around an ionised one, so charge +2 may reach lower forms, which would raise its levels. In two bulk cells of amorphous IGZO, anneals gained 0.5 to 0.9 eV, though much of that may have been the glass's own ageing.", "A level within about 1 eV of an edge of amorphous La₂O₃ may be that of a carrier which the glass traps by itself, beside the defect.", "In the cell of twice the area, the stack rearranged far from the defect in charge +2, so that gives no check."], "conventions": "Edges, levels and orbitals count from each functional's own valence edge of amorphous La₂O₃, where that layer comes nearest to the defect. A formation energy has the Fermi level there, and exchanges atoms with O₂ molecules. Atoms keep their numbers in the clean stack. The near atoms' places count from the defect's centre, with z across the layers. Each is at its periodic image nearest that, so a bond may cross the cell's edge. An IAO charge is an atom's charge in our DFT code's intrinsic atomic orbitals. A distortion includes any shift of whole layers against each other, which so small a cell can exaggerate.", "the_site_in_the_clean_stack_in_HSE06": {"atoms": [{"atom": "O158", "bonds_angstrom": ["La 2.310", "La 2.495", "La 2.547", "La 2.611"], "bond_angles_degrees": [95.8, 101.4, 104.9, 110.1, 119.5, 125.8], "iao_charge": -0.74}], "distances_between_its_neighbours_angstrom": [3.61, 3.81, 3.99, 4.18, 4.25, 4.49]}, "band_edges_eV": {"HSE06": {"amorphous La₂O₃": {"valence": 0.0, "conduction": 4.72}, "amorphous SiO₂": {"valence": -2.16, "conduction": 5.31}}, "HISS": {"amorphous La₂O₃": {"valence": 0.0, "conduction": 5.35}, "amorphous SiO₂": {"valence": -2.44, "conduction": 6.1}}, "TASK": {"amorphous La₂O₃": {"valence": 0.0, "conduction": 4.85}, "amorphous SiO₂": {"valence": -2.22, "conduction": 6.28}}, "r²SCAN": {"amorphous La₂O₃": {"valence": 0.0, "conduction": 3.73}, "amorphous SiO₂": {"valence": -1.94, "conduction": 4.42}}}, "lowest held charges as the Fermi level rises through the gap of amorphous La₂O₃": {"HSE06": ["+2", "+1", "−1"], "HISS": ["+2", "+1", "0", "−1"], "TASK": ["+2", "+1", "−1"], "r²SCAN": ["+2", "+1", "−1"]}, "charge_transition_levels": [{"charges": "+2/+1", "eV": {"HSE06": 3.27, "HISS": 3.75, "TASK": 2.93, "r²SCAN": 2.58}, "against amorphous La₂O₃": {"in the gap": ["HSE06", "HISS", "TASK", "r²SCAN"]}, "in_HSE06": {"both_charges_can_be_the_lowest": true, "mass_weighted_distortion_angstrom_root_u": 5.8, "from the edges of amorphous La₂O₃, eV": {"over_valence": 3.27, "under_conduction": 1.46}, "from the edges of amorphous SiO₂, eV": {"over_valence": 5.43, "under_conduction": 2.04}, "at the fixed atoms of charge +2": {"vertical_level_eV": 4.09, "relaxation_energy_eV": 0.82}, "at the fixed atoms of charge +1": {"vertical_level_eV": 2.35, "relaxation_energy_eV": 0.92}}}, {"charges": "+1/0", "eV": {"HSE06": 3.94, "HISS": 4.43, "TASK": 4.04, "r²SCAN": 3.21}, "against amorphous La₂O₃": {"in the gap": ["HSE06", "HISS", "TASK", "r²SCAN"]}, "in_HSE06": {"both_charges_can_be_the_lowest": true, "mass_weighted_distortion_angstrom_root_u": 18.8, "note": "The two charges differ in their bonds, so the distortion and any relaxation energy include that rebonding, which may have a barrier.", "from the edges of amorphous La₂O₃, eV": {"over_valence": 3.94, "under_conduction": 0.78}, "from the edges of amorphous SiO₂, eV": {"over_valence": 6.1, "under_conduction": 1.37}, "at the fixed atoms of charge +1": {"vertical_level_eV": 4.62, "relaxation_energy_eV": 0.68}, "at the fixed atoms of charge 0": {"vertical_level_eV": 3.1, "relaxation_energy_eV": 0.84}}}, {"charges": "+1/−1", "eV": {"HSE06": 3.94, "HISS": 4.45, "TASK": 3.76, "r²SCAN": 3.2}, "against amorphous La₂O₃": {"in the gap": ["HSE06", "HISS", "TASK", "r²SCAN"]}}, {"charges": "0/−1", "eV": {"HSE06": 3.94, "HISS": 4.46, "TASK": 3.48, "r²SCAN": 3.2}, "against amorphous La₂O₃": {"in the gap": ["HSE06", "HISS", "TASK", "r²SCAN"]}, "in_HSE06": {"both_charges_can_be_the_lowest": true, "mass_weighted_distortion_angstrom_root_u": 7.8, "note": "The two charges differ in their bonds, so the distortion and any relaxation energy include that rebonding, which may have a barrier.", "from the edges of amorphous La₂O₃, eV": {"over_valence": 3.94, "under_conduction": 0.78}, "from the edges of amorphous SiO₂, eV": {"over_valence": 6.1, "under_conduction": 1.37}, "at the fixed atoms of charge −1": {"vertical_level_eV": 3.31, "relaxation_energy_eV": 0.63}, "eV in a cell of twice the area": 3.93}}], "U = E(q+1) + E(q−1) − 2E(q), in eV, by q": {"+1": {"HSE06": 0.67, "HISS": 0.68, "TASK": 1.11, "r²SCAN": 0.63}, "0": {"HSE06": 0.0, "HISS": 0.04, "TASK": -0.57, "r²SCAN": -0.01}}, "charge_states": [{"charge": "+2", "in_HSE06": {"net_spin_moment_mu_B": 0, "atoms": [{"atom": "La18", "bonds_angstrom": {"O134": 2.318, "O55": 2.395, "O195": 2.412, "O71": 2.526, "O58": 2.558, "O137": 2.792}, "iao_charge": 1.1, "iao_charge_in_the_clean_stack": 1.1}, {"atom": "La35", "bonds_angstrom": {"O79": 2.288, "O139": 2.294, "O87": 2.308, "O71": 2.454, "O47": 2.546}, "iao_charge": 1.07, "iao_charge_in_the_clean_stack": 1.09}, {"atom": "La20", "bonds_angstrom": {"O146": 2.301, "O88": 2.369, "O89": 2.374, "O126": 2.509, "O73": 2.955, "O178": 3.118}, "iao_charge": 1.24, "iao_charge_in_the_clean_stack": 1.21}, {"atom": "La31", "bonds_angstrom": {"O70": 2.288, "O142": 2.373, "O126": 2.383, "O85": 2.522, "O45": 2.537}, "iao_charge_in_the_clean_stack": 1.21}, {"atom": "La8", "bonds_angstrom": {"O132": 2.282, "O153": 2.327, "O178": 2.405, "O66": 2.42, "O81": 2.625, "O56": 2.924}, "iao_charge": 1.11, "iao_charge_in_the_clean_stack": 1.1}, {"atom": "O168", "bonds_angstrom": {"La12": 2.267, "La3": 2.424, "La11": 2.51}, "bond_angles_degrees": [93.4, 111.1, 129.8], "iao_charge": -0.74, "iao_charge_in_the_clean_stack": -0.77}, {"atom": "O195", "bonds_angstrom": {"La16": 2.327, "La18": 2.412, "La22": 2.535, "La3": 2.613}, "bond_angles_degrees": [89.4, 96.6, 102.7, 108.0, 121.1, 129.8], "iao_charge": -0.73, "iao_charge_in_the_clean_stack": -0.72}, {"atom": "La10", "bonds_angstrom": {"O56": 2.279, "O86": 2.36, "O75": 2.395, "O87": 2.417, "O178": 2.476, "O81": 2.751}, "iao_charge": 1.07, "iao_charge_in_the_clean_stack": 1.1}], "distances_across_the_defect_angstrom": {"La20–La31": 4.38, "La18–La35": 4.55, "La35–La31": 4.63, "La35–La20": 4.84, "La18–La20": 4.96, "La18–La31": 5.55}, "new_bonds_angstrom": {"La4–O88": 2.58, "La8–O81": 2.63, "La18–O55": 2.4, "La18–O137": 2.79, "La18–O195": 2.41, "La34–O62": 2.51}, "broken_bonds_angstrom": {"La8–O168": 3.49, "La8–O195": 3.95, "La10–O195": 4.23, "La18–O88": 4.4, "La27–O55": 3.35, "La34–O126": 3.49}, "largest_move_of_a_host_atom_angstrom": {"within 5 Å": 1.4, "beyond": 0.96}, "localised_orbitals": [{"eV": 3.92, "spin": "both", "filling": 0.0, "share_on_the_near_atoms": 0.84, "largest_shares": {"La35": 0.2, "La20": 0.19, "La31": 0.09, "O71": 0.08}}, {"eV": 4.99, "spin": "both", "filling": 0.0, "share_on_the_near_atoms": 0.44, "largest_shares": {"La35": 0.07, "La20": 0.06, "La31": 0.06, "La18": 0.05}}], "included_correction_for_periodic_images_eV": -0.13, "near_atoms_angstrom": {"La35": [-1.17, -1.02, -2.08], "O126": [0.32, 0.72, 2.61], "La20": [-0.22, 2.58, 1.01], "La31": [-1.56, 2.44], "O71": [-0.64, -2.79], "O134": [3.22, -0.13, 0.81], "O89": [-2.32, 1.78, 1.8], "O47": [-3.35, -0.73, -0.8], "La18": [3.21, 0.03, -1.5], "O85": [1.01, -3.27, 1.19], "O79": [-1.58, -3.11, -1.24], "O178": [-2.56, 2.53, -1.04], "O88": [2.05, 3.07, 1.46], "O142": [-2.35, -2.78, 2.03], "La3": [-4.0, 1.35, 0.25], "O87": [-2.56, 0.14, -3.53], "O58": [2.61, 2.21, -2.7], "O73": [1.07, 4.24, -1.06], "O139": [-1.11, -2.33, -3.96], "La10": [-2.06, 2.5, -3.46], "O70": [0.89, -1.66, 4.35], "La12": [3.78, 1.74, 2.35], "O45": [-1.95, -0.9, 4.3], "O55": [4.37, -2.06, -1.33], "La11": [3.31, 3.77, -0.44], "O146": [-0.34, 4.83, 1.46], "O75": [0.12, 2.5, -4.46], "La16": [-4.77, -0.65, -2.76], "O195": [5.3, 1.22, -1.73], "O137": [4.07, -0.1, -4.15], "O81": [-1.55, 5.06, -2.59], "O168": [5.18, 2.81, 0.93], "La8": [-3.74, 4.62, -1.21], "O66": [-4.29, -4.16, -2.01], "O153": [-3.73, -5.29, 0.84], "La22": [4.77, 2.93, -3.53], "O86": [-2.25, 2.28, -5.81], "O56": [-4.02, 3.56, -3.93], "O132": [5.05, 4.53, -1.79]}}, "higher_forms_without_the_electronic_search": {"r²SCAN": [{"eV_higher": 0.09, "net_spin_moment_mu_B": 0, "new_bonds_angstrom": {"La6–O176": 2.94, "La8–O81": 2.6, "La18–O55": 2.79, "La18–O137": 3.06, "La18–O195": 2.38, "La32–O86": 3.04}, "broken_bonds_angstrom": {"La6–O137": 3.2, "La8–O168": 3.4, "La8–O195": 3.82, "La19–O177": 3.28, "La27–O55": 3.28, "La34–O126": 3.56}}]}}, {"charge": "+1", "formation_energy_eV": {"HSE06": 2.12, "HISS": 1.84, "r²SCAN": 2.94}, "in_HSE06": {"net_spin_moment_mu_B": 1, "atoms": [{"atom": "La18", "bonds_angstrom": {"O134": 2.347, "O55": 2.375, "O195": 2.387, "O71": 2.557, "O58": 2.614, "O137": 3.037}, "iao_charge": 1.05, "iao_charge_in_the_clean_stack": 1.1}, {"atom": "La35", "bonds_angstrom": {"O79": 2.305, "O87": 2.324, "O139": 2.372, "O71": 2.518, "O47": 2.559}, "iao_charge": 0.97, "iao_charge_in_the_clean_stack": 1.09}, {"atom": "La20", "bonds_angstrom": {"O126": 2.353, "O89": 2.376, "O88": 2.382, "O146": 2.422}, "bond_angles_degrees": [76.3, 77.1, 85.0, 100.1, 126.8, 154.3], "iao_charge": 1.08, "iao_charge_in_the_clean_stack": 1.21}, {"atom": "La31", "bonds_angstrom": {"O70": 2.326, "O142": 2.36, "O126": 2.431, "O85": 2.51, "O45": 2.594}, "iao_charge": 1.1, "iao_charge_in_the_clean_stack": 1.21}, {"atom": "La8", "bonds_angstrom": {"O132": 2.282, "O153": 2.324, "O178": 2.329, "O66": 2.447, "O81": 2.638, "O56": 2.956}, "iao_charge": 1.09, "iao_charge_in_the_clean_stack": 1.1}, {"atom": "O168", "bonds_angstrom": {"La12": 2.3, "La3": 2.442, "La11": 2.536, "La19": 3.018}, "bond_angles_degrees": [89.4, 92.8, 101.9, 104.6, 124.6, 134.9], "iao_charge": -0.75, "iao_charge_in_the_clean_stack": -0.77}, {"atom": "O195", "bonds_angstrom": {"La16": 2.358, "La18": 2.387, "La22": 2.574, "La3": 2.648}, "bond_angles_degrees": [92.0, 94.2, 103.9, 105.7, 122.9, 127.3], "iao_charge": -0.74, "iao_charge_in_the_clean_stack": -0.72}, {"atom": "La10", "bonds_angstrom": {"O56": 2.289, "O86": 2.365, "O87": 2.401, "O75": 2.411, "O178": 2.44, "O81": 2.749}, "iao_charge": 1.06, "iao_charge_in_the_clean_stack": 1.1}], "distances_across_the_defect_angstrom": {"La20–La31": 4.17, "La18–La35": 4.43, "La35–La31": 4.53, "La18–La20": 4.72, "La35–La20": 4.73, "La18–La31": 5.32}, "new_bonds_angstrom": {"La4–O88": 2.59, "La8–O81": 2.64, "La18–O55": 2.37, "La18–O137": 3.04, "La18–O195": 2.39, "La34–O62": 2.53}, "broken_bonds_angstrom": {"La8–O168": 3.37, "La8–O195": 4.0, "La10–O195": 4.39, "La18–O88": 4.25, "La20–O178": 3.46, "La27–O55": 3.5, "La34–O126": 3.28}, "largest_move_of_a_host_atom_angstrom": {"within 5 Å": 1.21, "beyond": 1.14}, "hirshfeld_spins": {"La20": 0.26, "La35": 0.24, "La31": 0.14, "La18": 0.12}, "hyperfine_couplings_MHz": [{"atom": "La20", "isotope": "La-139", "isotropic": 368.2, "principal_values": [348.3, 350.5, 405.7]}, {"atom": "La35", "isotope": "La-139", "isotropic": 299.2, "principal_values": [267.0, 271.6, 359.0]}, {"atom": "La31", "isotope": "La-139", "isotropic": 161.3, "principal_values": [150.4, 151.5, 181.9]}, {"atom": "La18", "isotope": "La-139", "isotropic": 103.9, "principal_values": [94.1, 96.1, 121.4]}], "localised_orbitals": [{"eV": 2.8, "spin": "up", "filling": 1.0, "share_on_the_near_atoms": 0.91, "largest_shares": {"La20": 0.23, "La35": 0.23, "La31": 0.11, "La18": 0.08}}, {"eV": 4.28, "spin": "down", "filling": 0.0, "share_on_the_near_atoms": 0.82, "largest_shares": {"La20": 0.19, "La35": 0.17, "La31": 0.1, "La18": 0.09}}, {"eV": 4.75, "spin": "up", "filling": 0.0, "share_on_the_near_atoms": 0.71, "largest_shares": {"La35": 0.13, "La20": 0.12, "La31": 0.12, "La18": 0.07}}, {"eV": 5.1, "spin": "down", "filling": 0.0, "share_on_the_near_atoms": 0.52, "largest_shares": {"La18": 0.08, "La31": 0.07, "La35": 0.07, "La20": 0.07}}], "included_correction_for_periodic_images_eV": -0.05, "near_atoms_angstrom": {"La35": [-1.18, -0.97, -2.03], "La20": [2.41, 1.11], "La31": [-0.33, -1.56, 2.38], "O126": [0.23, 0.78, 2.76], "O71": [1.16, -0.68, -2.91], "La18": [3.08, 0.04, -1.38], "O89": [-2.33, 1.78, 1.79], "O134": [3.35, -0.13, 0.94], "O47": [-3.42, -0.75, -0.81], "O85": [1.05, -3.31, 1.23], "O79": [-1.58, -3.1, -1.25], "O178": [-2.78, 2.52, -1.13], "O88": [2.13, 3.02, 1.49], "O142": [-2.3, -2.81, 2.04], "La3": [-4.03, 1.34, 0.27], "O87": [-2.58, -3.51], "O58": [2.57, 2.22, -2.73], "O70": [0.92, -1.65, 4.34], "O139": [-1.13, -2.34, -3.97], "La10": [-2.08, 2.5, -3.47], "O45": [-1.97, -0.93, 4.29], "O55": [4.25, -2.02, -1.33], "La12": [3.92, 1.77, 2.42], "La11": [3.32, 3.72, -0.44], "O146": [-0.28, 4.81, 1.45], "O75": [0.1, 2.51, -4.5], "O195": [5.14, 1.22, -1.64], "La16": [-4.85, -0.62, -2.73], "O81": [-1.57, 5.05, -2.58], "O137": [4.13, -0.04, -4.23], "La8": [-3.79, 4.61, -1.22], "O168": [5.28, 2.95, 0.98], "O66": [-4.33, -4.13, -2.0], "O153": [-3.67, -5.3, 0.83], "La22": [4.74, 2.91, -3.53], "O86": [-2.27, 2.26, -5.81], "O56": [-4.06, 3.54, -3.96], "O132": [5.01, 4.54, -1.81], "La19": [5.35, -5.33, 2.29]}}, "higher_forms_without_the_electronic_search": {"HSE06": [{"eV_higher": 0.11, "net_spin_moment_mu_B": 1, "new_bonds_angstrom": {"La2–O160": 3.13, "La4–O88": 2.34, "La6–O176": 2.69, "La11–O134": 2.5, "La18–O55": 2.31, "La18–O137": 2.43, "La19–O168": 2.8, "La34–O62": 2.51}, "broken_bonds_angstrom": {"La6–O137": 3.39, "La16–O55": 3.32, "La18–O88": 4.71, "La27–O55": 3.36, "La28–O134": 3.94, "La34–O126": 3.53}}], "r²SCAN": [{"eV_higher": 0.11, "net_spin_moment_mu_B": 1, "new_bonds_angstrom": {"La2–O160": 3.09, "La4–O88": 2.36, "La6–O176": 2.77, "La10–O195": 2.8, "La11–O134": 2.53, "La14–O56": 2.9, "La18–O55": 2.35, "La18–O137": 2.49}, "broken_bonds_angstrom": {"La6–O137": 3.23, "La18–O88": 4.7, "La27–O55": 3.25, "La28–O134": 3.9, "La34–O126": 3.51}}, {"eV_higher": 0.14, "net_spin_moment_mu_B": 1, "new_bonds_angstrom": {"La8–O81": 2.62, "La18–O55": 2.76, "La18–O195": 2.4}, "broken_bonds_angstrom": {"La8–O168": 3.37, "La8–O195": 3.96, "La19–O177": 3.2, "La20–O178": 3.16, "La27–O55": 3.43, "La34–O126": 3.34}}, {"eV_higher": 0.17, "net_spin_moment_mu_B": 1, "new_bonds_angstrom": {"La6–O176": 2.73, "La8–O81": 2.69, "La10–O195": 2.81, "La17–O89": 2.67, "La18–O55": 2.8, "La18–O137": 2.83, "La35–O178": 2.63}, "broken_bonds_angstrom": {"La6–O137": 3.7, "La8–O178": 3.78, "La24–O62": 3.27, "La27–O55": 3.5}}, {"eV_higher": 0.21, "net_spin_moment_mu_B": 1, "new_bonds_angstrom": {"La8–O81": 2.93, "La10–O195": 2.87, "La17–O89": 2.72, "La18–O55": 2.72, "La35–O178": 2.68}, "broken_bonds_angstrom": {"La8–O178": 3.74, "La24–O62": 3.32, "La27–O55": 3.59}}, {"eV_higher": 0.35, "net_spin_moment_mu_B": 1, "broken_bonds_angstrom": {"La34–O126": 3.3}}]}}, {"charge": "0", "formation_energy_eV": {"HSE06": 6.06, "HISS": 6.27, "r²SCAN": 6.15}, "in_HSE06": {"net_spin_moment_mu_B": 0, "atoms": [{"atom": "La18", "bonds_angstrom": {"O134": 2.266, "O55": 2.3, "O137": 2.541, "O71": 2.571, "O58": 2.79}, "iao_charge": 0.87, "iao_charge_in_the_clean_stack": 1.1}, {"atom": "La35", "bonds_angstrom": {"O79": 2.318, "O87": 2.327, "O139": 2.387, "O71": 2.544, "O47": 2.589}, "iao_charge": 0.96, "iao_charge_in_the_clean_stack": 1.09}, {"atom": "La20", "bonds_angstrom": {"O146": 2.339, "O89": 2.394, "O126": 2.522, "O178": 2.545, "O88": 2.674, "O73": 3.091}, "iao_charge": 1.09, "iao_charge_in_the_clean_stack": 1.21}, {"atom": "La31", "bonds_angstrom": {"O142": 2.331, "O70": 2.339, "O126": 2.48, "O45": 2.626, "O85": 2.628}, "iao_charge": 0.98, "iao_charge_in_the_clean_stack": 1.21}, {"atom": "La6", "bonds_angstrom": {"O76": 2.309, "O154": 2.424, "O39": 2.434, "O188": 2.451, "O53": 2.481, "O176": 2.683}, "iao_charge": 1.22, "iao_charge_in_the_clean_stack": 1.23}, {"atom": "O137", "bonds_angstrom": {"La16": 2.4, "La29": 2.472, "La18": 2.541, "La22": 2.874}, "bond_angles_degrees": [84.9, 86.7, 90.6, 93.0, 101.2, 176.2], "iao_charge": -0.8, "iao_charge_in_the_clean_stack": -0.79}, {"atom": "La16", "bonds_angstrom": {"O195": 2.34, "O76": 2.342, "O47": 2.357, "O137": 2.4, "O87": 2.411}, "iao_charge": 1.04, "iao_charge_in_the_clean_stack": 1.1}, {"atom": "O55", "bonds_angstrom": {"La18": 2.3, "La28": 2.471, "La13": 2.476}, "bond_angles_degrees": [101.4, 105.7, 133.3], "iao_charge": -0.77, "iao_charge_in_the_clean_stack": -0.78}], "distances_across_the_defect_angstrom": {"La20–La31": 4.17, "La18–La35": 4.36, "La35–La31": 4.46, "La35–La20": 4.68, "La18–La20": 4.96, "La18–La31": 5.34}, "new_bonds_angstrom": {"La3–O134": 2.92, "La4–O88": 2.37, "La6–O176": 2.68, "La11–O134": 2.6, "La14–O56": 2.93, "La18–O55": 2.3, "La18–O137": 2.54, "La19–O168": 2.64, "La34–O62": 2.8}, "broken_bonds_angstrom": {"La6–O137": 3.38, "La16–O55": 3.4, "La18–O88": 4.56, "La27–O55": 3.36, "La28–O134": 4.09}, "largest_move_of_a_host_atom_angstrom": {"within 5 Å": 1.7, "beyond": 0.7}, "hirshfeld_spins": {"La28": -0.1, "La20": 0.1, "La35": 0.09, "La18": -0.04}, "localised_orbitals": [{"eV": 3.32, "spin": "up", "filling": 1.0, "share_on_the_near_atoms": 0.86, "largest_shares": {"La35": 0.19, "La20": 0.18, "La18": 0.14, "La31": 0.14}}, {"eV": 3.39, "spin": "down", "filling": 1.0, "share_on_the_near_atoms": 0.73, "largest_shares": {"La18": 0.18, "La28": 0.12, "La35": 0.1}}, {"eV": 5.04, "spin": "down", "filling": 0.0, "share_on_the_near_atoms": 0.48, "largest_shares": {"La28": 0.12, "La20": 0.09, "La35": 0.06}}, {"eV": 5.05, "spin": "up", "filling": 0.0, "share_on_the_near_atoms": 0.58, "largest_shares": {"La18": 0.12, "La35": 0.1, "La20": 0.09, "La31": 0.08}}], "included_correction_for_periodic_images_eV": -0.07, "near_atoms_angstrom": {"La35": [-1.13, -2.04], "La20": [-0.42, 2.41, 0.94], "La31": [-0.43, -1.52, 2.34], "O126": [-0.12, 0.87, 2.92], "O71": [1.14, -0.76, -3.08], "La18": [3.06, -0.18, -1.47], "O89": [-2.49, 1.53, 1.77], "O178": [-2.29, 2.69, -0.76], "O47": [-3.46, -0.75, -0.93], "O79": [-1.74, -3.25, -1.29], "O85": [0.85, -3.58, 1.33], "O88": [2.09, 3.02, 1.62], "O142": [-2.41, -2.69, 1.98], "La3": [-4.0, 1.33, 0.14], "O134": [4.09, 1.04, 0.13], "O87": [-2.4, 0.11, -3.57], "O58": [2.62, 2.3, -2.68], "La28": [3.22, -2.85, 1.08], "O73": [1.1, 4.21, -1.05], "O70": [0.9, -1.62, 4.26], "O55": [4.08, -2.22], "O139": [-1.17, -2.54, -3.97], "O45": [-2.06, -0.97, 4.33], "O146": [-0.41, 4.7, 1.41], "La29": [1.9, 0.93, -4.45], "O195": [-4.56, 1.85, -2.22], "La16": [-4.67, -0.39, -2.92], "O137": [4.16, 0.21, -3.73], "O76": [-4.15, -2.16, -4.35], "La13": [4.14, -4.31, -2.47], "La22": [4.81, 3.0, -3.56], "O39": [3.55, -3.24, -4.67], "O53": [-4.33, -0.1, -6.46], "La6": [5.23, -2.07, -5.99], "O188": [-3.7, -2.74, -7.13], "O154": [3.96, -3.3, -7.65], "O176": [-5.15, -4.68, -6.07]}}, "change of HSE06's formation energy in a cell of twice the area, eV": 0.08, "higher_forms_without_the_electronic_search": {"HSE06": [{"eV_higher": 0.09, "net_spin_moment_mu_B": 0, "new_bonds_angstrom": {"La4–O88": 2.58, "La8–O81": 2.66, "La18–O55": 2.38, "La18–O195": 2.41, "La19–O168": 2.88, "La34–O62": 2.58}, "broken_bonds_angstrom": {"La8–O168": 3.3, "La8–O195": 4.02, "La10–O195": 4.47, "La18–O88": 4.18, "La20–O178": 3.65, "La27–O55": 3.57}}], "r²SCAN": [{"eV_higher": 0.3, "net_spin_moment_mu_B": 0}, {"eV_higher": 0.33, "net_spin_moment_mu_B": 0, "new_bonds_angstrom": {"La8–O81": 2.98, "La10–O195": 2.82, "La17–O89": 2.72, "La18–O55": 2.82, "La35–O178": 2.75}, "broken_bonds_angstrom": {"La8–O178": 3.64, "La24–O62": 3.26, "La27–O55": 3.53}}, {"eV_higher": 0.39, "net_spin_moment_mu_B": 0, "new_bonds_angstrom": {"La8–O81": 2.64, "La18–O55": 2.78, "La18–O195": 2.48}, "broken_bonds_angstrom": {"La8–O168": 3.34, "La8–O195": 3.99, "La20–O178": 3.38, "La27–O55": 3.5}}]}}, {"charge": "−1", "formation_energy_eV": {"HSE06": 10.01, "HISS": 10.73, "r²SCAN": 9.34}, "in_HSE06": {"net_spin_moment_mu_B": 1, "atoms": [{"atom": "La18", "bonds_angstrom": {"O134": 2.244, "O55": 2.298, "O71": 2.56, "O58": 2.583}, "bond_angles_degrees": [79.4, 84.3, 98.4, 101.6, 142.7, 160.0], "iao_charge": 0.79, "iao_charge_in_the_clean_stack": 1.1}, {"atom": "La35", "bonds_angstrom": {"O79": 2.322, "O87": 2.329, "O139": 2.393, "O47": 2.547, "O71": 2.581}, "iao_charge": 0.94, "iao_charge_in_the_clean_stack": 1.09}, {"atom": "La20", "bonds_angstrom": {"O146": 2.358, "O89": 2.376, "O126": 2.463, "O88": 2.607, "O178": 2.662}, "iao_charge": 1.07, "iao_charge_in_the_clean_stack": 1.21}, {"atom": "La31", "bonds_angstrom": {"O70": 2.328, "O142": 2.339, "O126": 2.442, "O85": 2.595, "O45": 2.704}, "iao_charge": 0.99, "iao_charge_in_the_clean_stack": 1.21}, {"atom": "La16", "bonds_angstrom": {"O76": 2.31, "O195": 2.316, "O47": 2.383, "O87": 2.45, "O137": 2.464}, "iao_charge": 1.05, "iao_charge_in_the_clean_stack": 1.1}, {"atom": "O55", "bonds_angstrom": {"La18": 2.298, "La13": 2.474, "La28": 2.536}, "bond_angles_degrees": [97.8, 104.5, 135.4], "iao_charge": -0.78, "iao_charge_in_the_clean_stack": -0.78}, {"atom": "O88", "bonds_angstrom": {"La11": 2.359, "La4": 2.385, "La12": 2.511, "La20": 2.607}, "bond_angles_degrees": [87.7, 99.6, 101.4, 107.3, 113.1, 139.6], "iao_charge": -0.73, "iao_charge_in_the_clean_stack": -0.7}, {"atom": "La27", "bonds_angstrom": {"O47": 2.382, "O131": 2.386, "O66": 2.421, "O153": 2.429, "O79": 2.453, "O142": 2.457}, "iao_charge": 1.06, "iao_charge_in_the_clean_stack": 1.07}], "distances_across_the_defect_angstrom": {"La20–La31": 4.14, "La18–La35": 4.27, "La35–La31": 4.46, "La35–La20": 4.66, "La18–La20": 4.74, "La18–La31": 5.12}, "new_bonds_angstrom": {"La3–O134": 2.91, "La4–O88": 2.38, "La11–O134": 2.57, "La14–O56": 2.88, "La18–O55": 2.3, "La19–O168": 2.62, "La34–O62": 2.56}, "broken_bonds_angstrom": {"La16–O55": 3.27, "La18–O88": 4.38, "La27–O55": 3.45, "La28–O134": 4.05}, "largest_move_of_a_host_atom_angstrom": {"within 5 Å": 1.64, "beyond": 0.65}, "hirshfeld_spins": {"La12": 0.14, "La1": 0.12, "La20": 0.11}, "hyperfine_couplings_MHz": [{"atom": "La18", "isotope": "La-139", "isotropic": -256.7, "principal_values": [-270.2, -255.1, -244.7]}, {"atom": "La20", "isotope": "La-139", "isotropic": 177.7, "principal_values": [167.3, 168.4, 197.3]}, {"atom": "La35", "isotope": "La-139", "isotropic": 132.1, "principal_values": [114.7, 122.7, 158.9]}, {"atom": "La12", "isotope": "La-139", "isotropic": 113.8, "principal_values": [103.4, 105.3, 132.6]}], "localised_orbitals": [{"eV": 3.19, "spin": "up", "filling": 1.0, "share_on_the_near_atoms": 0.59, "largest_shares": {"La18": 0.13, "La20": 0.11, "La35": 0.1, "La28": 0.09}}, {"eV": 3.36, "spin": "down", "filling": 1.0, "share_on_the_near_atoms": 0.81, "largest_shares": {"La18": 0.26, "La35": 0.12, "La20": 0.09}}, {"eV": 3.55, "spin": "up", "filling": 1.0, "share_on_the_near_atoms": 0.4, "largest_shares": {"La28": 0.09, "La35": 0.09, "La20": 0.09, "La7": 0.08}}, {"eV": 4.94, "spin": "up", "filling": 0.0, "share_on_the_near_atoms": 0.59, "largest_shares": {"La18": 0.17, "La28": 0.13, "La20": 0.08, "La35": 0.08}}, {"eV": 5.01, "spin": "down", "filling": 0.0, "share_on_the_near_atoms": 0.41, "largest_shares": {"La18": 0.14, "La28": 0.12, "La20": 0.07, "La35": 0.05}}, {"eV": 5.25, "spin": "up", "filling": 0.0, "share_on_the_near_atoms": 0.5, "largest_shares": {"La31": 0.1, "La20": 0.07, "La35": 0.07, "La18": 0.07}}], "included_correction_for_periodic_images_eV": -0.08, "near_atoms_angstrom": {"La20": [-0.39, 2.33, 0.97], "La35": [-1.2, -1.14, -2.04], "La31": [-0.4, -1.58, 2.33], "O126": [-0.09, 0.79, 2.86], "La18": [2.91, -0.2, -1.32], "O71": [1.13, -0.78, -3.08], "O89": [-2.47, 1.53, 1.76], "O178": [-2.34, 2.67, -0.81], "O47": [-3.44, -0.78, -0.89], "O79": [-1.7, -3.28, -1.28], "O88": [2.07, 2.96, 1.59], "O85": [0.88, -3.61, 1.34], "O142": [-2.39, -2.76, 1.99], "O134": [4.09, 0.99, 0.16], "La3": [-4.02, 1.32, 0.16], "O87": [-2.47, 0.09, -3.55], "O58": [2.81, 2.02, -2.65], "La28": [3.27, -2.84, 1.16], "La11": [3.23, 3.34, -0.43], "O70": [0.77, -1.7, 4.34], "O55": [4.06, -2.18, -1.16], "La27": [-3.78, -2.97, -0.02], "O146": [-0.39, 4.66, 1.37], "O139": [-1.21, -2.55, -3.97], "O45": [-2.13, -1.0, 4.33], "La12": [4.15, 1.88, 2.47], "O195": [-4.64, 1.8, -2.24], "La16": [-4.76, -0.43, -2.85], "O137": [4.23, -0.12, -4.24], "La4": [1.8, 5.22, 2.32], "O131": [-5.42, -2.88, 1.71], "O76": [-4.23, -2.13, -4.33], "La13": [4.1, -4.31, -2.43], "O153": [-3.64, -5.23, 0.86], "O66": [-4.45, -4.35, -1.89]}}, "change of HSE06's formation energy in a cell of twice the area, eV": 0.07}], "to_add_to_HSE06's_formation_energies_eV": {"with O from amorphous La₂O₃ that is in equilibrium with the element La": -5.65}, "charges_tried_and_not_held": {"HSE06": {"−2": "an electron lay in the stack's own empty states, wholly or in part"}, "r²SCAN": {"−2": "an electron lay in the stack's own empty states, wholly or in part"}}, "agreement_of_the_functionals": {"formation_energies_of_one_sign": "3 of 4"}, "run_times": ["r²SCAN relaxation in our DFT code, 35 runs (194 to 195 atoms): 93 to 1,621 s each on 16 vCPUs (AMD EPYC, Intel Xeon, Intel Xeon 6975P-C, Intel Xeon Platinum 8488C).", "search of the defect's forms with the learned potential PET-MAD, 2 runs (194 atoms): 199 to 217 s each on 16 vCPUs (Intel Xeon).", "r²SCAN single point with a search for lower states in our DFT code, 4 runs (194 to 195 atoms): 114 to 969 s each on 16 vCPUs (AMD EPYC, Intel Xeon).", "r²SCAN rough single points on the proposed forms in our DFT code, 4 runs (194 atoms): 60 to 129 s each on 16 vCPUs (AMD EPYC, Intel Xeon).", "relaxations with a learned potential, and not DFT, 6 runs (194 atoms): 6 to 14 s each on one shared H100.", "r²SCAN relaxation in our DFT code, 3 runs (194 to 195 atoms): 8 to 15 s each on one H100.", "r²SCAN single point with a search for lower states in our DFT code, 2 runs (194 atoms): 18 to 31 s each on one H100.", "HSE06 relaxation in our DFT code, 8 runs (194 to 195 atoms): 438 to 2,560 s each on 16 vCPUs (AMD EPYC, Intel Xeon).", "HSE06 single point with a search for lower states in our DFT code (195 atoms): 28 s on one H200.", "HSE06 relaxation in our DFT code, 7 runs (194 to 390 atoms): 22 to 165 s each on one H100.", "HSE06 single point with a search for lower states in our DFT code, 9 runs (194 atoms): 29 to 128 s each on one H100.", "HISS single point with a search for lower states in our DFT code, 4 runs (194 atoms): 41 to 76 s each on one H100.", "HISS single point with a search for lower states in our DFT code (195 atoms): 43 s on one H200.", "TASK single point with a search for lower states in our DFT code, 4 runs (194 atoms): 11 to 39 s each on one H100.", "TASK single point with a search for lower states in our DFT code (195 atoms): 116 s on 16 vCPUs (AMD EPYC)."]}